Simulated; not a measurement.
{"formula": "La12Mn5C15", "space_group": "P-62m", "property": "relaxed structure and formation energy", "method": {"name": "r²SCAN", "program": "dft", "known_error": "On magnetic metals in our tests, it missed measured formation enthalpies by 0.08 eV per atom and volumes by 2% on average. Its competing phases and elements may have used any of our builds. Put on one zero, their energies agreed within 0.13 meV per atom in nine of ten, but about one magnetic run in fifty ended in another state."}, "notes": ["A learned potential took the relaxation's first steps, and DFT finished it. No distortion of lower symmetry was looked for, except any that an order of spins or orbitals brings, so the crystal may be unstable against one.", "The hull is built from a list of measured and predicted phases of these elements, in the same method. Most of those were relaxed by a learned potential and then loosely by DFT, which in a few left the potential's cell as it was.", "In our tests the cohesive energies of 22 transition metals missed by 0.4 eV per atom on average, and a compound carries its elements' errors in proportion.", "The states at the Fermi level are averaged over about 0.1 eV.", "A label such as La1 counts that element's sites, in the structure's order.", "Our list of phases has no other structure of this formula, so none was compared.", "r²SCAN can give a metal moments that are too large, or that the real one lacks, and can choose the wrong order."], "structure": {"cell": {"a": 10.963, "c": 5.46}, "sites": [["La", "3f", 0.206, 0, 0], ["La", "3f", 0.5805, 0, 0], ["La", "6k", 0.1874, 0.4585, 0.5], ["Mn", "2c", "1/3", "2/3", 0], ["Mn", "3g", 0.8464, 0, 0.5], ["C", "3g", 0.1943, 0, 0.5], ["C", "3g", 0.5579, 0, 0.5], ["C", "3g", 0.6805, 0, 0.5], ["C", "6j", 0.1991, 0.4888, 0]], "relaxed_in": "r²SCAN", "before_relaxation": {"source": "a guess, made by putting other elements into another crystal's structure, and relaxing or resizing it with learned potentials", "space_group": "P-62m", "cell": {"a": 10.943, "c": 5.432}, "sites": [["La", "3f", 0.2066, 0, 0], ["La", "3f", 0.5799, 0, 0], ["La", "6k", 0.1854, 0.4571, 0.5], ["Mn", "2c", "1/3", "2/3", 0], ["Mn", "3g", 0.8516, 0, 0.5], ["C", "3g", 0.193, 0, 0.5], ["C", "3g", 0.5631, 0, 0.5], ["C", "3g", 0.686, 0, 0.5], ["C", "6j", 0.1982, 0.4872, 0]]}}, "values": {"formation_energy_eV_per_atom": -0.301, "energy_above_hull_meV_per_atom": 16, "cohesive_energy_eV_per_atom": 5.85, "band_gap_eV": 0.0, "states_at_fermi_level_per_eV_per_atom": 0.2, "unenhanced_sommerfeld_coefficient_mJ_per_K2_per_mol_of_atoms": 0.48, "density_g_per_cm3": 6.2, "volume_Å3_per_atom": 17.76, "magnetic_order": "antiferromagnetic", "kind_of_order_is_decided_in_this_method": true, "net_moment_μB_per_formula_unit": 0.0, "dimensions_of_bonding": 3, "is_polar": false, "nearest_neighbours_Å": {"C–C": 1.34, "Mn–C": 1.76, "La–C": 2.57}, "neighbours": {"La1": "4 C (2 at 2.73 and 2 at 2.76 Å), 4 Mn at 3.40 Å and 8 La (4 at 3.69, 2 at 3.91 and 2 at 3.98 Å)", "La2": "8 C at 2.74 to 2.94 Å, 2 Mn at 3.29 Å and 11 La at 3.90 to 4.11 Å [2 more Mn at 3.99 Å]", "La3": "6 C at 2.57 to 2.89 Å, 3 Mn (1 at 3.17 and 2 at 3.40 Å) and 9 La at 3.51 to 4.03 Å", "Mn1": "3 C at 1.76 Å and 9 La (3 at 3.29 and 6 at 3.40 Å)", "Mn2": "3 C (1 at 1.82 and 2 at 1.95 Å), 2 Mn at 2.92 Å and 6 La (2 at 3.17 and 4 at 3.40 Å)", "C1": "2 Mn at 1.95 Å (97° apart) and 4 La (2 at 2.58 and 2 at 2.73 Å)", "C2": "1 C at 1.34 Å and 6 La (2 at 2.74, 2 at 2.76 and 2 at 2.89 Å)", "C3": "1 C at 1.34 Å, 1 Mn at 1.82 Å (C–C–Mn 180°) and 4 La (2 at 2.57 and 2 at 2.94 Å)", "C4": "1 Mn at 1.76 Å and 5 La at 2.75 to 2.87 Å"}, "lowest_mixture_of_other_formulas": [{"formula": "La11Mn3C18", "space_group": "R-3", "share_of_atoms": 0.742, "formation_energy_eV_per_atom": -0.378, "structure_is_from": "the Materials Project"}, {"formula": "La2C", "space_group": "R-3m", "share_of_atoms": 0.154, "formation_energy_eV_per_atom": -0.223, "structure_is_by_analogy": true}, {"formula": "LaMn5", "space_group": "Amm2", "share_of_atoms": 0.104, "formation_energy_eV_per_atom": -0.022, "structure_is_by_analogy": true}], "energy_above_that_mixture_meV_per_atom": 16}, "notes_on_the_results": {"notes": ["Through its 4 C, La1 shares edges with 5 La, and corners with 4 La (La–C–La 90 to 175°) and 6 Mn. Through its 8 C, La2 shares faces with 4 La, edges with 7 La and 2 Mn, and corners with 6 La and 2 Mn. Through its 6 C, La3 shares faces with 2 La, edges with 6 La and 1 Mn, and corners with 6 La (La–C–La 77 to 168°) and 3 Mn. Through its 3 C, Mn1 shares edges with 3 La, and corners with 9 La. Through its 3 C, Mn2 shares edges with 2 La, and corners with 8 La and 2 Mn (Mn–C–Mn 97°).", "The formation energy is relative to double hcp La, antiferromagnetic δ-Mn (lower in r²SCAN than its usual form) and graphite.", "The relaxed crystal is itself among the listed phases, one built by analogy with a form of Pr₁₂Mn₅C₁₅."]}, "run_times": {"relaxation_and_ground_state": ["The learned potential PET-OMat, first guess at the structure, which DFT may not use (32 atoms): 14 s on 4 vCPUs (AMD EPYC).", "r²SCAN single point, 16 runs: from 14 s (32 atoms, 112 k-points, light settings) to 13 min (64 atoms, 56 k-points, spin-polarised, light settings) on 16 vCPUs, summing to 50 min.", "r²SCAN relaxation (32 atoms, 112 k-points, spin-polarised, 7 steps): 3.2 min on 16 vCPUs (Intel Xeon).", "r²SCAN single point, 2 runs (32 atoms, spin-polarised, light settings): 6.6 min (112 k-points) and 7.3 min (128 k-points) on 16 vCPUs (AMD EPYC).", "r²SCAN single point with band energies (64 atoms, 162 k-points, bands at 78 k-points, spin-polarised): 10 min on 16 vCPUs (AMD EPYC).", "Together these used 21 vCPU-hours."]}}